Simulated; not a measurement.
{"formula": "Sr2ZrSe4", "space_group": "Pbam", "property": "Bader charges", "method": {"name": "r²SCAN+rVV10, with Bader's analysis of the density", "program": "our DFT code", "known_error": "In our tests on over 100 crystals, our DFT code's and VASP's mean charges of an element differed by 0.01 e in the median, and by about 0.3 e at most, in perchlorates, where our DFT code's match a calculation with all the electrons."}, "notes": ["Sites are numbered by element in the order of the structure's list, and are given only where an element's atoms differ by 0.05 e or more.", "A Bader charge is not an oxidation state: in a salt it's usually smaller, and in an alloy it also counts how the atoms share the space.", "Our own script averages the atoms' charges, and gives any maximum of the density on a bond between two like atoms of a non-metal or metalloid to those atoms.", "The remaining notes are on the crystal's structure and ground state.", "The gap in r²SCAN+rVV10 is typically 20 to 30% too narrow, by our tests."], "structure": {"cell": {"a": 7.644, "b": 12.367, "c": 4.166}, "sites": [["Sr", "4g", 0.0935, 0.319, 0], ["Zr", "2b", 0, 0, 0.5], ["Se", "4g", 0.2254, 0.0508, 0], ["Se", "4h", 0.1215, 0.7995, 0.5]], "relaxed_in": "r²SCAN+rVV10", "starting_structure": "a calculated one from the Alexandria database"}, "values": {"mean_charges_e": {"Sr": 1.5, "Zr": 2.11, "Se": -1.28}, "charges_of_unlike_sites_e": {"Se1": -1.25, "Se2": -1.31}, "mean_basin_volumes_Å3": {"Sr": 19.5, "Zr": 13.9, "Se": 35.9}}, "ground_state": {"method": "r²SCAN+rVV10", "program": "our DFT code", "energy_above_hull_meV_per_atom": 34, "magnetic_order": "none"}, "run_times": {"this_property": ["Our DFT code, r²SCAN+rVV10 single point with Bader charges (14 atoms, 135 k-points): 16 s on 16 vCPUs (AMD EPYC)."]}}